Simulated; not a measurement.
{"formula": "AgBiO2", "space_group": "P2_1/m", "property": "quasiparticle band gap", "method": {"name": "G₀W₀ from r²SCAN with the DFT code's correction for the incomplete basis, without phonons or spin–orbit coupling, but for the values that name the coupling", "program": "The DFT code, with the basis correction from", "known_error": "In our tests on 29 compounds of Ag, G₀W₀ from r²SCAN with the basis correction and the self-energy's diagonal alone missed 16 measured band gaps by 0.2 eV on average (by 7% in the median) and by 0.4 at worst, and was too wide in 4 and too narrow in 12. It lay from 0.27 eV below to 0.70 eV above the 13 measured optical gaps, which excitons can lower, and differed from them by 9% in the median. Spin–orbit coupling was included in those tests. In our tests on nine simple compounds of Tl, Pb or Bi, with an extrapolated basis, G₀W₀ from r²SCAN was 0.3 eV too wide on average with spin–orbit coupling."}, "notes": ["For the gap with spin–orbit coupling, each band edge is moved as the coupling moves it in r²SCAN.", "Coordinates of k are in the reciprocal axes of the conventional cell."], "caution": "The crystal's structure or ground state is in some doubt; see the notes after the results.", "values": {"band_gap_eV": 2.41, "gap_type": "indirect", "valence_top_at": "near k = (0.5, 0.35, −0.5)", "conduction_bottom_at": "zone-boundary point k = (0.5, 0, 0)", "least_direct_gap_eV": 3.06, "least_direct_gap_at": "near k = (0.45, 0, −0.05)", "numerical_error_eV": 0.25, "quasiparticle_weight_at_valence_top": 0.75, "quasiparticle_weight_at_conduction_bottom": 0.81, "gap_between_the_same_states_in_r²SCAN_eV": 1.51, "gap_between_the_same_states_with_bare_exchange_eV": 8.5, "band_gap_with_spin_orbit_eV": 2.34, "least_direct_gap_with_spin_orbit_eV": 2.98}, "structure": {"cell": {"a": 6.559, "b": 3.518, "c": 6.711, "beta": 116.16}, "sites": [["Ag", "2e", 0.0282, 0.25, 0.1793], ["Bi", "2e", 0.4337, 0.25, 0.7368], ["O", "2e", 0.3775, 0.25, 0.3051], ["O", "2e", 0.6827, 0.25, 0.0783]], "relaxed_in": "r²SCAN+rVV10", "starting_structure": "a calculated one from the Materials Project"}, "ground_state": {"method": "r²SCAN+rVV10", "program": "dft", "energy_above_hull_meV_per_atom": 26, "band_gap_eV": 1.46, "band_gap_with_spin_orbit_eV": 1.39, "magnetic_order": "none"}, "notes_on_the_results": {"notes": ["G₀W₀ starts from r²SCAN without rVV10, whose gap on this structure is 1.51 eV.", "On 96 k-points, with the screening and the empty bands cut off at 100 eV, G₀W₀'s gap is an unconverged 1.82 eV between the final edge states. Extrapolating the mesh, from 45 and 96 points, changes that by 0.00 eV. The DFT code's own correction for the incomplete basis, taken from two further runs on that finer mesh, one without it and one with it and with the program's own choice of bands and screening cutoff, changes it by +0.59 eV. An edge lies between the mesh's points, where the correction is interpolated. The numerical error is about ±0.25 eV, mostly from the basis. The basis's share of that error isn't measured for this crystal, but is taken as 40% of the correction, and at least 0.25 eV.", "The compact d levels of Ag converge very slowly with the basis in GW, so where they form a band edge, the gap rests on the DFT code's correction for that basis, and may be off by a few tenths of an eV.", "As is usual, this G₀W₀ takes only the self-energy's diagonal, and linearises the quasiparticle equation. The weights Z are from the runs without the basis correction.", "The DFT code gives the quasiparticle levels and their correction for the basis, and our own scripts extrapolate them in k-points and interpolate them onto a denser mesh of k-points.", "The remaining notes are on the crystal's structure and ground state.", "Learned potentials relaxed some other structures of this formula and put them higher, and DFT didn't calculate them, so one may still be lower."]}, "run_times": {"this_property": ["G₀W₀@r²SCAN quasiparticle energies with their ground state (8 atoms, 45 k-points, 362 bands, 100 eV screening cutoff): 33 s on 4 vCPUs (Intel Xeon).", "G₀W₀@r²SCAN quasiparticle energies with their ground state (8 atoms, 96 k-points, 362 bands, 100 eV screening cutoff): 17 s on 16 vCPUs (AMD EPYC).", "r²SCAN+rVV10 single point with band energies, 2 runs (8 atoms, 64 k-points): 7 s (bands at 3 k-points) and 10 s (bands at 41 k-points) on 4 vCPUs (Intel Xeon).", "G₀W₀@r²SCAN quasiparticle energies without the basis correction, with their ground state (8 atoms, 96 k-points, 362 bands, 100 eV screening cutoff): 6.1 min on 4 vCPUs (Intel Xeon).", "G₀W₀@r²SCAN quasiparticle energies with the basis correction, with their ground state (8 atoms, 96 k-points, 240 bands, 100 eV screening cutoff): 5.8 min on 4 vCPUs (Intel Xeon).", "r²SCAN single point, 2 runs (8 atoms): 10 s (64 k-points) and 13 s (288 k-points) on 4 vCPUs (AMD EPYC).", "r²SCAN single point with band energies, 4 runs (8 atoms, 64 k-points): from 7 s (bands at 11 k-points) to 14 s (bands at 138 k-points) on 4 vCPUs (AMD EPYC), summing to 41 s.", "r²SCAN+SOC single point with band energies (8 atoms, 64 k-points, with a search for the band edges over many further k-points): 7 s on 16 vCPUs (AMD EPYC).", "r²SCAN single point with band energies (8 atoms, 64 k-points, bands at 2 k-points): 7 s on 4 vCPUs (Intel Xeon).", "Together these used 62 vCPU-minutes."]}}